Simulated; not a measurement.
{"formula": "Mg5Pt2Ag", "space_group": "Pbam", "property": "Bader charges", "method": {"name": "r²SCAN, with Bader's analysis of the density", "program": "our DFT code", "known_error": "In our tests on over 100 crystals, our DFT code's and VASP's mean charges of an element differed by 0.01 e in the median, and by about 0.3 e at most, in perchlorates, where our DFT code's match a calculation with all the electrons."}, "notes": ["A Bader charge is not an oxidation state: in a salt it's usually smaller, and in an alloy it also counts how the atoms share the space.", "Our own script averages the atoms' charges, and gives any maximum of the density on a bond between two like atoms of a non-metal or metalloid to those atoms.", "Electrons between the atoms, as in an electride, count as an atom's unless the density has a maximum there.", "The values leave out spin–orbit coupling."], "structure": {"cell": {"a": 5.683, "b": 11.257, "c": 4.292}, "sites": [["Mg", "2a", 0, 0, 0], ["Mg", "4g", 0.0738, 0.2598, 0], ["Mg", "4h", 0.2004, 0.613, 0.5], ["Pt", "4h", 0.1886, 0.8628, 0.5], ["Ag", "2c", 0, 0.5, 0]], "relaxed_in": "r²SCAN", "starting_structure": "a calculated one from the Alexandria database"}, "values": {"mean_charges_e": {"Mg": 1.54, "Pt": -2.89, "Ag": -1.93}, "mean_basin_volumes_Å3": {"Mg": 6.1, "Pt": 37.8, "Ag": 31.2}}, "ground_state": {"method": "r²SCAN", "program": "our DFT code", "energy_above_hull_meV_per_atom": 75, "magnetic_order": "none"}, "run_times": {"this_property": ["Our DFT code, r²SCAN single point with Bader charges (16 atoms, 336 k-points): 10 s on 16 vCPUs (AMD EPYC)."]}}